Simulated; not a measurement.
{"formula": "Y3AuIn3", "space_group": "C2/m", "property": "Mössbauer parameters", "of": {"nucleus": "197Au"}, "method": {"name": "r²SCAN", "program": "dft", "known_error": "Those of linear gold(I) were 11 to 38% too small, and those of square-planar gold(III) up to 1.9 mm/s off, most of all where the measured one is near zero."}, "notes": ["Spin–orbit coupling is left out, which can move the gradients at and beside Au and In. In our tests it moved some heavy elements' by next to nothing, and Bi's in Bi₂Se₃ by over half.", "The line was fitted to shifts from −1.47 to +2.45 mm/s, so one outside that range may be further off."], "values": {"sites": {"Au": {"isomer_shift_mm_per_s": null, "quadrupole_splitting_mm_per_s": 1.67, "Vzz_1e21_V_per_m2": 15.5, "asymmetry": 0.35, "Vzz_axis": "towards a neighbouring In"}}}, "structure": {"cell": {"a": 11.149, "b": 4.585, "c": 15.104, "beta": 108.99}, "sites": [["Y", "4i", 0.029, 0, 0.3798], ["Y", "4i", 0.1015, 0, 0.9233], ["Y", "4i", 0.2327, 0, 0.2328], ["Au", "4i", 0.2554, 0, 0.6213], ["In", "4i", 0.3597, 0, 0.4637], ["In", "4i", 0.3823, 0, 0.9239], ["In", "4i", 0.4842, 0, 0.7702]], "relaxed_in": "r²SCAN", "starting_structure": "a guess, made by putting other elements into a known structure and scaling its cell"}, "ground_state": {"method": "r²SCAN", "program": "dft", "energy_above_hull_meV_per_atom": 43, "magnetic_order": "none"}, "notes_on_the_results": {"notes": ["The parameters are for atoms at rest. Velocities are for the γ ray of 77.3 keV. The splitting has the sign of eQVzz, for the ground level's tabulated quadrupole moment Q of +547 mb (Stone, IAEA, INDC(NDS)-0833, 2021).", "At Au the isomer shift comes out as +4.10 mm/s.", "By Löwdin's projections in the DFT code, Au's d orbitals hold 9.56 electrons, and dxy + dx²−y² − (dxz + dyz)/2 − dz² is −0.02, with z along the axis of Vzz. These counts move charge from anions to cations, so they compare only between sites with like neighbours, and to about 0.03 electron. A positive imbalance makes Vzz more positive, but uneven p orbitals, which aren't counted, often outweigh it.", "The isomer shift is against a source in Pt, from the density at the nucleus by a straight line that is fitted to the measured shifts of 12 sites. It misses those by nearly a fifth of their range, so the shift isn't given as a value."]}, "run_times": {"this_property": ["r²SCAN single point with electric field gradients (14 atoms, 540 k-points): 26 s on 16 vCPUs (Intel Xeon).", "r²SCAN single point with electric field gradients on a coarser k-mesh as a check (14 atoms, 288 k-points): 79 s on 4 vCPUs (Intel Xeon).", "r²SCAN single point (14 atoms, 288 k-points): 41 s on 16 vCPUs (Intel Xeon).", "Together these used 23 vCPU-minutes."]}}